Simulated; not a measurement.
{"formula": "CsVPS5", "space_group": "P-1", "property": "relaxed structure and formation energy", "method": {"name": "r²SCAN+rVV10", "program": "dft"}, "notes": ["The hull is built from a list of measured and predicted phases of these elements, in the same method. Most of those were relaxed by a learned potential and then loosely by DFT, which in a few left the potential's cell as it was.", "In our tests the cohesive energies of 22 transition metals missed by 0.4 eV per atom on average, and a compound carries its elements' errors in proportion.", "A label such as S1 counts that element's sites, in the structure's order.", "The formation energy is relative to bcc Cs, bcc V, black P (measured enthalpies usually start from red P or else from white P, which lies higher) and orthorhombic S₈.", "Our list of phases has no other structure of this formula, so none was compared.", "r²SCAN+rVV10 can choose the wrong magnetic order, or give one to a crystal that really has none."], "caution": "Some of these results are doubtful; see the notes after them.", "structure": {"cell": {"a": 6.985, "b": 6.84, "c": 9.088, "alpha": 100.77, "beta": 104.6, "gamma": 92.54}, "sites": [["Cs", "2i", 0.1853, 0.2369, 0.5019], ["V", "2i", 0.2114, 0.9996, 0.0007], ["P", "2i", 0.4019, 0.7901, 0.7314], ["S", "2i", 0.0333, 0.8445, 0.1256], ["S", "2i", 0.193, 0.6824, 0.828], ["S", "2i", 0.3195, 0.7373, 0.5014], ["S", "2i", 0.3346, 0.3159, 0.1715], ["S", "2i", 0.452, 0.089, 0.8408]], "relaxed_in": "r²SCAN+rVV10", "before_relaxation": {"source": "a guess, made by putting other elements into another crystal's structure, and relaxing or resizing it with learned potentials", "space_group": "P-1", "cell": {"a": 7.048, "b": 7.516, "c": 10.012, "alpha": 101.3, "beta": 109.47, "gamma": 90.31}, "sites": [["Cs", "2i", 0.2417, 0.2448, 0.4992], ["V", "2i", 0.2099, 1, 0.0003], ["P", "2i", 0.3801, 0.8089, 0.7511], ["S", "2i", 0.0568, 0.8662, 0.1221], ["S", "2i", 0.1834, 0.7136, 0.8375], ["S", "2i", 0.2759, 0.7529, 0.5361], ["S", "2i", 0.3416, 0.2857, 0.1641], ["S", "2i", 0.4284, 0.0807, 0.8488]]}}, "values": {"formation_energy_eV_per_atom": -0.927, "energy_above_hull_meV_per_atom": 7, "cohesive_energy_eV_per_atom": 4.01, "band_gap_eV": 0.21, "gap_is_direct": false, "least_direct_gap_eV": 0.49, "density_g_per_cm3": 3.03, "volume_Å3_per_atom": 25.68, "magnetic_order": "ferromagnetic", "kind_of_order_is_decided_in_this_method": false, "net_moment_μB_per_formula_unit": 1.0, "dimensions_of_bonding": 3, "is_polar": false, "nearest_neighbours_Å": {"P–S": 1.98, "V–S": 2.24, "Cs–S": 3.46}, "neighbours": {"Cs": "10 S at 3.46 to 4.16 Å and 1 Cs at 4.05 Å [1 more S at 4.48 Å]", "V": "6 S at 2.24 to 2.60 Å and 1 V at 2.95 Å [VS₆ octahedron, uneven bonds, angles 78 to 105°]", "P": "4 S (1 at 1.98, 2 at 2.06 and 1 at 2.07 Å)", "S1": "2 V at 2.24 Å (83° apart) and 2 Cs at 3.81 and 4.16 Å", "S2": "1 P at 2.06 Å, 1 V at 2.41 Å (P–S–V 92°) and 2 Cs at 3.61 and 3.82 Å", "S3": "1 P at 1.98 Å and 4 Cs at 3.46 to 3.58 Å", "S4": "1 P at 2.06 Å, 1 V at 2.40 Å (P–S–V 92°) and 1 Cs at 3.54 Å", "S5": "1 P at 2.07 Å, 2 V at 2.59 and 2.60 Å and 1 Cs at 3.52 Å"}, "shortest_distances_of_other_pairs_Å": {"Cs–P": 3.98}, "lowest_mixture_of_other_formulas": [{"formula": "CsVP2S7", "space_group": "C2", "share_of_atoms": 0.458, "formation_energy_eV_per_atom": -0.786, "structure_is_from": "the Materials Project"}, {"formula": "Cs4VP2S9", "space_group": "Pna2_1", "share_of_atoms": 0.333, "formation_energy_eV_per_atom": -1.121, "structure_is_by_analogy": true}, {"formula": "V5S8", "space_group": "C2/m", "share_of_atoms": 0.113, "formation_energy_eV_per_atom": -1.218, "structure_is_from": "the Materials Project"}, {"formula": "VS4", "space_group": "C2/c", "share_of_atoms": 0.096, "formation_energy_eV_per_atom": -0.661, "structure_is_from": "the Materials Project"}], "energy_above_that_mixture_meV_per_atom": 7}, "notes_on_the_results": {"notes": ["DFT reaches this structure both by itself and after a learned potential has taken the relaxation's first steps. No distortion of lower symmetry was looked for, except any that an order of spins or orbitals brings, so the crystal may be unstable against one.", "The crystal's relaxation moved far from the starting structure.", "Through its 6 S, V shares edges with 2 V and 2 P. Through its 4 S, P shares edges with 2 V. That count leaves out Cs.", "The magnetic order is undecided, since the lowest states are too close to rank with confidence.", "The band gap is indirect, from the zone-boundary point k = (0, 0.5, 0) to the zone-boundary point k = (0.5, 0, 0). Both edges of the gap belong to the majority spin. The least direct gap within one spin lies at a point near k = (0.22, 0.48, −0.2). Here k is in the reciprocal axes of the conventional cell.", "Calculated moments can open a gap as narrow as this crystal's in one that is really a metal, as r²SCAN's do in TaSe₂, though a real gap may also be wider."], "on_the_method": {"known_error": "On compounds with a large volume per atom in our tests, it missed measured formation enthalpies by 0.06 eV per atom and volumes by 1.7% on average. Its competing phases and elements may have used any of our builds. Put on one zero, their energies agreed within 0.13 meV per atom in nine of ten, but about one magnetic run in fifty ended in another state."}}, "run_times": {"relaxation_and_ground_state": ["The learned potential PET-OMat, first guess at the structure, which DFT may not use (16 atoms): 10 s on 4 vCPUs (AMD EPYC).", "r²SCAN+rVV10 single point, 37 runs: from 5 s (16 atoms, 36 k-points, light settings) to 44 s (32 atoms, 56 k-points, spin-polarised) on 16 vCPUs, summing to 12 min.", "r²SCAN+rVV10 relaxation, 5 runs (16 atoms): from 9 s (54 k-points, spin-polarised, 2 steps) to 1.8 min (48 k-points, spin-polarised, 14 steps) on 16 vCPUs, summing to 3.0 min.", "r²SCAN+rVV10 single point with band energies, 2 runs (16 atoms, 112 k-points, spin-polarised): 20 s (bands at 68 k-points) and 71 s (bands at 195 k-points) on 16 vCPUs.", "Together these used 4.4 vCPU-hours."]}}